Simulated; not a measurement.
{"series": "A free film of a compound in the phase monoclinic (P2₁/c) with (001) faces, 6 layers of cations thick, at its crystal's own lattice, with 1 × (3 O replaced by 2 N) on each face of the cell", "what_changes": "the compound", "about": "These values are gathered from the members' own records, and the series may have further members that aren't given here. A pair of members is compared in the methods that have both. The methods disagree on it if two put it in opposite orders, each by more than any stated margin, and it's otherwise too close to tell if one is within that margin. Signs are counted likewise. A percentage is null where the mean size is within the margin. Agreement between methods doesn't show that they're right.", "quantities": [{"quantity": "the mean surface energy of its two faces, against free NH3 and H2O at 0 K, in J/m²", "methods_and_checks": ["Single points, in VASP unless another code is named, on r²SCAN+rVV10 structures that the learned potential PET-MAD searched, at 0 K with static nuclei. One-shot HSE06 is HSE06's energy and levels on r²SCAN+rVV10's orbitals, without self-consistency. It hasn't been checked against measurements. A search with twice the effort, from another seed, found a lower form, by over 0.02 J/m², in 3 of 34 films with an ending or moved ions that keep their phase. The largest gain was 0.09 J/m², or 8% of their mean surface energy. The records give the forms so found, but a film with no such start may have missed as much."], "members": [{"member": "HfO2", "r²SCAN+rVV10": 5.41, "r²SCAN": 5.101, "PBEsol": 4.696, "LDA": 5.225, "one-shot HSE06": 4.653, "HSE06": 4.644}, {"member": "ZrO2", "r²SCAN+rVV10": 5.082, "r²SCAN": 4.798, "PBEsol": 4.452, "LDA": 4.975, "one-shot HSE06": 4.44, "HSE06": 4.445}, {"member": "Hf0.5Zr0.5O2", "r²SCAN+rVV10": 5.238, "r²SCAN": 4.941, "PBEsol": 4.57, "LDA": 5.095, "one-shot HSE06": 4.541, "HSE06": 4.539}], "agreement": {"margin": 0.02, "all methods": {"on_each_member's_sign": {"agree": 3, "disagree": 0}, "on_each_pair's_order": {"agree": 3, "disagree": 0}}, "r²SCAN against r²SCAN+rVV10": {"on_each_member's_sign": {"agree": 3, "disagree": 0}, "on_each_pair's_order": {"agree": 3, "disagree": 0}, "mean_difference": -0.297, "mean_absolute_difference_as_percent_of_the_mean_size": 5.7, "mean_absolute_difference_in_changes_between_members_as_percent_of_their_mean_size": 7.6}, "PBEsol against r²SCAN+rVV10": {"on_each_member's_sign": {"agree": 3, "disagree": 0}, "on_each_pair's_order": {"agree": 3, "disagree": 0}, "mean_difference": -0.671, "mean_absolute_difference_as_percent_of_the_mean_size": 12.8, "mean_absolute_difference_in_changes_between_members_as_percent_of_their_mean_size": 25.6}, "LDA against r²SCAN+rVV10": {"on_each_member's_sign": {"agree": 3, "disagree": 0}, "on_each_pair's_order": {"agree": 3, "disagree": 0}, "mean_difference": -0.145, "mean_absolute_difference_as_percent_of_the_mean_size": 2.8, "mean_absolute_difference_in_changes_between_members_as_percent_of_their_mean_size": 23.8}, "one-shot HSE06 against r²SCAN+rVV10": {"on_each_member's_sign": {"agree": 3, "disagree": 0}, "on_each_pair's_order": {"agree": 3, "disagree": 0}, "mean_difference": -0.699, "mean_absolute_difference_as_percent_of_the_mean_size": 13.3, "mean_absolute_difference_in_changes_between_members_as_percent_of_their_mean_size": 35.1}, "HSE06 against r²SCAN+rVV10": {"on_each_member's_sign": {"agree": 3, "disagree": 0}, "on_each_pair's_order": {"agree": 3, "disagree": 0}, "mean_difference": -0.701, "mean_absolute_difference_as_percent_of_the_mean_size": 13.4, "mean_absolute_difference_in_changes_between_members_as_percent_of_their_mean_size": 39.3}}}, {"quantity": "the film's energy over the compound's usual crystal, against free NH3 and H2O at 0 K, in meV per cation", "methods_and_checks": ["Single points, in VASP unless another code is named, on r²SCAN+rVV10 structures that the learned potential PET-MAD searched, at 0 K with static nuclei. One-shot HSE06 is HSE06's energy and levels on r²SCAN+rVV10's orbitals, without self-consistency. It hasn't been checked against measurements. A search with twice the effort, from another seed, found a lower form, by over 0.02 J/m², in 3 of 34 films with an ending or moved ions that keep their phase. The largest gain was 0.09 J/m², or 8% of their mean surface energy. The records give the forms so found, but a film with no such start may have missed as much."], "members": [{"member": "HfO2", "r²SCAN+rVV10": 1483.7, "r²SCAN": 1398.8, "PBEsol": 1287.9, "LDA": 1432.9, "one-shot HSE06": 1276.0, "HSE06": 1273.8}, {"member": "ZrO2", "r²SCAN+rVV10": 1419.3, "r²SCAN": 1340.0, "PBEsol": 1243.5, "LDA": 1389.4, "one-shot HSE06": 1240.1, "HSE06": 1241.3}, {"member": "Hf0.5Zr0.5O2", "r²SCAN+rVV10": 1450.0, "r²SCAN": 1367.9, "PBEsol": 1264.8, "LDA": 1410.4, "one-shot HSE06": 1257.0, "HSE06": 1256.4}], "agreement": {"margin": 3.0, "all methods": {"on_each_member's_sign": {"agree": 3, "disagree": 0}, "on_each_pair's_order": {"agree": 3, "disagree": 0}}, "r²SCAN against r²SCAN+rVV10": {"on_each_member's_sign": {"agree": 3, "disagree": 0}, "on_each_pair's_order": {"agree": 3, "disagree": 0}, "mean_difference": -82.1, "mean_absolute_difference_as_percent_of_the_mean_size": 5.7, "mean_absolute_difference_in_changes_between_members_as_percent_of_their_mean_size": 8.7}, "PBEsol against r²SCAN+rVV10": {"on_each_member's_sign": {"agree": 3, "disagree": 0}, "on_each_pair's_order": {"agree": 3, "disagree": 0}, "mean_difference": -186.0, "mean_absolute_difference_as_percent_of_the_mean_size": 12.8, "mean_absolute_difference_in_changes_between_members_as_percent_of_their_mean_size": 31.1}, "LDA against r²SCAN+rVV10": {"on_each_member's_sign": {"agree": 3, "disagree": 0}, "on_each_pair's_order": {"agree": 3, "disagree": 0}, "mean_difference": -40.1, "mean_absolute_difference_as_percent_of_the_mean_size": 2.8, "mean_absolute_difference_in_changes_between_members_as_percent_of_their_mean_size": 32.5}, "one-shot HSE06 against r²SCAN+rVV10": {"on_each_member's_sign": {"agree": 3, "disagree": 0}, "on_each_pair's_order": {"agree": 3, "disagree": 0}, "mean_difference": -193.0, "mean_absolute_difference_as_percent_of_the_mean_size": 13.3, "mean_absolute_difference_in_changes_between_members_as_percent_of_their_mean_size": 44.3}, "HSE06 against r²SCAN+rVV10": {"on_each_member's_sign": {"agree": 3, "disagree": 0}, "on_each_pair's_order": {"agree": 3, "disagree": 0}, "mean_difference": -194.0, "mean_absolute_difference_as_percent_of_the_mean_size": 13.4, "mean_absolute_difference_in_changes_between_members_as_percent_of_their_mean_size": 49.5}}}, {"quantity": "the film's gap, in eV", "methods_and_checks": ["Single points, in VASP unless another code is named, on r²SCAN+rVV10 structures that the learned potential PET-MAD searched, at 0 K with static nuclei. One-shot HSE06 is HSE06's energy and levels on r²SCAN+rVV10's orbitals, without self-consistency. The crystals' ionisation energies in HSE06, one-shot or self-consistent, against 9 from photoemission on oxides and GaN: 7% off on average (our mark is 10%), and 3 are too large in size; the changes between them are 71% off (mark 50%), and 24 of 27 go the right way. This missed our marks. A search with twice the effort, from another seed, found a lower form, by over 0.02 J/m², in 3 of 34 films with an ending or moved ions that keep their phase. The largest gain was 0.09 J/m², or 8% of their mean surface energy. The records give the forms so found, but a film with no such start may have missed as much. One-shot gaps are wider than self-consistent ones by 10% in TiO2, 32% in CeO2, and within 5% of them in our other compounds that had both."], "members": [{"member": "HfO2", "r²SCAN+rVV10": 3.65, "one-shot HSE06": 4.72, "HSE06": 4.65}, {"member": "ZrO2", "r²SCAN+rVV10": 3.24, "one-shot HSE06": 4.31, "HSE06": 4.23}, {"member": "Hf0.5Zr0.5O2", "r²SCAN+rVV10": 3.38, "one-shot HSE06": 4.47, "HSE06": 4.39}], "agreement": {"margin": 0.05, "all methods": {"on_each_member's_sign": {"agree": 3, "disagree": 0}, "on_each_pair's_order": {"agree": 3, "disagree": 0}}, "one-shot HSE06 against r²SCAN+rVV10": {"on_each_member's_sign": {"agree": 3, "disagree": 0}, "on_each_pair's_order": {"agree": 3, "disagree": 0}, "mean_difference": 1.08, "mean_absolute_difference_as_percent_of_the_mean_size": 31.5, "mean_absolute_difference_in_changes_between_members_as_percent_of_their_mean_size": 4.9}, "HSE06 against r²SCAN+rVV10": {"on_each_member's_sign": {"agree": 3, "disagree": 0}, "on_each_pair's_order": {"agree": 3, "disagree": 0}, "mean_difference": 1.0, "mean_absolute_difference_as_percent_of_the_mean_size": 29.2, "mean_absolute_difference_in_changes_between_members_as_percent_of_their_mean_size": 4.9}}}, {"quantity": "the crystal's ionisation energy through the film's faces, as their mean, in eV", "methods_and_checks": ["Single points, in VASP unless another code is named, on r²SCAN+rVV10 structures that the learned potential PET-MAD searched, at 0 K with static nuclei. One-shot HSE06 is HSE06's energy and levels on r²SCAN+rVV10's orbitals, without self-consistency. The crystals' ionisation energies in HSE06, one-shot or self-consistent, against 9 from photoemission on oxides and GaN: 7% off on average (our mark is 10%), and 3 are too large in size; the changes between them are 71% off (mark 50%), and 24 of 27 go the right way. This missed our marks. A search with twice the effort, from another seed, found a lower form, by over 0.02 J/m², in 3 of 34 films with an ending or moved ions that keep their phase. The largest gain was 0.09 J/m², or 8% of their mean surface energy. The records give the forms so found, but a film with no such start may have missed as much. One-shot gaps are wider than self-consistent ones by 10% in TiO2, 32% in CeO2, and within 5% of them in our other compounds that had both."], "members": [{"member": "HfO2", "r²SCAN+rVV10": 8.09, "one-shot HSE06": 8.83, "HSE06": 8.81}, {"member": "ZrO2", "r²SCAN+rVV10": 7.9, "one-shot HSE06": 8.63, "HSE06": 8.62}, {"member": "Hf0.5Zr0.5O2", "r²SCAN+rVV10": 7.99, "one-shot HSE06": 8.72, "HSE06": 8.7}], "agreement": {"margin": 0.05, "all methods": {"on_each_member's_sign": {"agree": 3, "disagree": 0}, "on_each_pair's_order": {"agree": 3, "disagree": 0}}, "one-shot HSE06 against r²SCAN+rVV10": {"on_each_member's_sign": {"agree": 3, "disagree": 0}, "on_each_pair's_order": {"agree": 3, "disagree": 0}, "mean_difference": 0.733, "mean_absolute_difference_as_percent_of_the_mean_size": 9.2, "mean_absolute_difference_in_changes_between_members_as_percent_of_their_mean_size": 5.3}, "HSE06 against r²SCAN+rVV10": {"on_each_member's_sign": {"agree": 3, "disagree": 0}, "on_each_pair's_order": {"agree": 3, "disagree": 0}, "mean_difference": 0.717, "mean_absolute_difference_as_percent_of_the_mean_size": 9.0, "mean_absolute_difference_in_changes_between_members_as_percent_of_their_mean_size": 5.3}}}, {"quantity": "the energy of the change from the bare film, against free NH3 and H2O at 0 K, in eV for each (3 O replaced by 2 N)", "methods_and_checks": ["Single points, in VASP unless another code is named, on r²SCAN+rVV10 structures that the learned potential PET-MAD searched, at 0 K with static nuclei. One-shot HSE06 is HSE06's energy and levels on r²SCAN+rVV10's orbitals, without self-consistency. It hasn't been checked against measurements. A search with twice the effort, from another seed, found a lower form, by over 0.02 J/m², in 3 of 34 films with an ending or moved ions that keep their phase. The largest gain was 0.09 J/m², or 8% of their mean surface energy. The records give the forms so found, but a film with no such start may have missed as much."], "members": [{"member": "HfO2", "r²SCAN+rVV10": 5.557, "r²SCAN": 5.485, "PBEsol": 4.931, "LDA": 5.326, "one-shot HSE06": 4.996, "HSE06": 4.99}, {"member": "ZrO2", "r²SCAN+rVV10": 5.457, "r²SCAN": 5.393, "PBEsol": 4.869, "LDA": 5.254, "one-shot HSE06": 4.968, "HSE06": 4.975}, {"member": "Hf0.5Zr0.5O2", "r²SCAN+rVV10": 5.503, "r²SCAN": 5.433, "PBEsol": 4.899, "LDA": 5.297, "one-shot HSE06": 4.979, "HSE06": 4.979}], "agreement": {"margin": 0.03, "all methods": {"on_each_member's_sign": {"agree": 3, "disagree": 0}, "on_each_pair's_order": {"agree": 0, "disagree": 0, "too_close_to_tell": 3}}, "r²SCAN against r²SCAN+rVV10": {"on_each_member's_sign": {"agree": 3, "disagree": 0}, "on_each_pair's_order": {"agree": 3, "disagree": 0}, "mean_difference": -0.0687, "mean_absolute_difference_as_percent_of_the_mean_size": 1.2, "mean_absolute_difference_in_changes_between_members_as_percent_of_their_mean_size": 8.0}, "PBEsol against r²SCAN+rVV10": {"on_each_member's_sign": {"agree": 3, "disagree": 0}, "on_each_pair's_order": {"agree": 2, "disagree": 0, "too_close_to_tell": 1}, "mean_difference": -0.606, "mean_absolute_difference_as_percent_of_the_mean_size": 11.0, "mean_absolute_difference_in_changes_between_members_as_percent_of_their_mean_size": 38.0}, "LDA against r²SCAN+rVV10": {"on_each_member's_sign": {"agree": 3, "disagree": 0}, "on_each_pair's_order": {"agree": 2, "disagree": 0, "too_close_to_tell": 1}, "mean_difference": -0.213, "mean_absolute_difference_as_percent_of_the_mean_size": 3.9, "mean_absolute_difference_in_changes_between_members_as_percent_of_their_mean_size": 28.0}, "one-shot HSE06 against r²SCAN+rVV10": {"on_each_member's_sign": {"agree": 3, "disagree": 0}, "on_each_pair's_order": {"agree": 0, "disagree": 0, "too_close_to_tell": 3}, "mean_difference": -0.525, "mean_absolute_difference_as_percent_of_the_mean_size": 9.5, "mean_absolute_difference_in_changes_between_members_as_percent_of_their_mean_size": 72.0}, "HSE06 against r²SCAN+rVV10": {"on_each_member's_sign": {"agree": 3, "disagree": 0}, "on_each_pair's_order": {"agree": 0, "disagree": 0, "too_close_to_tell": 3}, "mean_difference": -0.524, "mean_absolute_difference_as_percent_of_the_mean_size": 9.5, "mean_absolute_difference_in_changes_between_members_as_percent_of_their_mean_size": 85.0}}}, {"quantity": "the mean surface stress, in N/m", "methods_and_checks": ["Single points, in VASP unless another code is named, on r²SCAN+rVV10 structures that the learned potential PET-MAD searched, at 0 K with static nuclei. One-shot HSE06 is HSE06's energy and levels on r²SCAN+rVV10's orbitals, without self-consistency. It hasn't been checked against measurements. A search with twice the effort, from another seed, found a lower form, by over 0.02 J/m², in 3 of 34 films with an ending or moved ions that keep their phase. The largest gain was 0.09 J/m², or 8% of their mean surface energy. The records give the forms so found, but a film with no such start may have missed as much."], "members": [{"member": "HfO2", "r²SCAN+rVV10": 2.42}, {"member": "ZrO2", "r²SCAN+rVV10": 2.33}, {"member": "Hf0.5Zr0.5O2", "r²SCAN+rVV10": 2.44}]}]}